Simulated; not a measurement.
{"formula": "CePdGa6", "space_group": "P4/mmm", "property": "surface energy and work function", "of": {"face": "(1 0 2)", "termination": "Ga, with Ga at 0.44 Å and Ga at 0.55 Å beneath it as cut"}, "method": {"name": "r²SCAN on a slab", "program": "dft", "known_error": "In our r²SCAN tests on four faces of Fe and Ni, work functions were 0.25 to 1.0 eV too low, and Fe's mean surface energy matched measurement; other magnets' are untested."}, "notes": ["The slab was started in the crystal's magnetic order, and no other was tried at the face.", "Its f electrons can settle in other orbitals than the crystal's, which isn't checked directly. In our tests that moved a metal's surface energy by about 0.1 J/m², and made an oxide's far too high.", "The surface stress is rough: in our test on one face of a metal, it went from 0.8 to 1.9 N/m with the mesh and the thickness.", "The moments are sizes, for each element's outermost atoms, however deep those lie. Each is within a sphere whose radius is about 0.4 of its atom's shortest bond, so a change in that bond at the face changes the value by that alone.", "The cut breaks 19.5 Ce–Ga (3.31 to 3.39 Å), 15.6 Ga–Ga (2.39 to 3.09 Å) and 3.9 Pd–Ga (2.57 Å) bonds per nm², for the two new faces together.", "The slab is bare and stoichiometric. A learned potential (PET-OMat) chose its cut and starting positions, from which r²SCAN relaxed it. A reconstruction may have been missed, and no other thickness was tried.", "The remaining notes are on the crystal's structure and ground state.", "r²SCAN leaves the 4f electron of trivalent Ce at the Fermi level, which can make an insulator a metal. A partly filled 4f shell has several states in r²SCAN, and a calculation can end in one that is up to 0.1 eV per atom above the lowest.", "r²SCAN can give a metal moments that are too large, or that the real one lacks, and can choose the wrong order."], "caution": "Some of these results are doubtful; see the notes after them.", "values": {"surface_energy_J_per_m2": 0.94, "work_function_eV": 4.37, "tensile_surface_stress_averaged_over_directions_N_per_m": 1.2, "outer_atoms_move_out_from_slab_middle_A": {"Ga": -0.46}, "moment_within_spheres_of_topmost_atoms_μB": {"Ce": 0.97}, "their_moment_within_spheres_in_the_crystal_μB": {"Ce": 1.01}}, "structure": {"cell": {"a": 4.363, "c": 7.866}, "sites": [["Ce", "1a", 0, 0, 0], ["Pd", "1b", 0, 0, 0.5], ["Ga", "2h", 0.5, 0.5, 0.1522], ["Ga", "4i", 0, 0.5, 0.3282]], "relaxed_in": "r²SCAN", "starting_structure": "a calculated one from the Materials Project", "slab": {"atoms": 64, "thickness_A": 11.7, "surface_cell": {"a": 8.69, "b": 12.55, "gamma": 110.2}}}, "ground_state": {"method": "r²SCAN", "program": "dft", "energy_above_hull_meV_per_atom": 0, "magnetic_order": "ferromagnetic", "kind_of_order_is_decided_in_this_method": false}, "notes_on_the_results": {"notes": ["Those differ slightly, which adds to the error of any difference between the runs, and can by itself fail a check.", "The remaining notes are on the crystal's structure and ground state.", "The magnetic order is undecided, since the lowest states are too close to rank with confidence.", "A distortion to a lower symmetry strains the crystal by up to 0.5%, which is averaged out in the structure that is given."]}, "run_times": {"this_property": ["The learned potential PET-OMat, first guess at the structure, which DFT may not use (16 atoms): 9 s on 4 vCPUs (AMD EPYC).", "The learned potential PET-OMat, screening and relaxations of candidate slabs, 3 runs (at most 96 atoms): from 36 s (1 face) to 5.7 min (12 faces) on 16 vCPUs, summing to 8.7 min.", "r²SCAN relaxation in a fixed cell (64 atoms, 15 k-points, spin-polarised, cell with vacuum, 10 steps): 20 min on 16 vCPUs (Intel Xeon).", "r²SCAN single point, 2 runs (spin-polarised): 9.0 min (16 atoms, 805 k-points) and 18 min (64 atoms, 35 k-points, cell with vacuum) on 16 vCPUs (Intel Xeon).", "r²SCAN relaxation in a fixed cell, 2 runs (spin-polarised, cell with vacuum): 19 min (32 atoms, 45 k-points, 5 steps) and 61 min (48 atoms, 25 k-points, 6 steps) on 16 vCPUs (Intel Xeon).", "r²SCAN single point, 4 runs (spin-polarised): from 6.1 min (16 atoms, 735 k-points) to 73 min (48 atoms, 49 k-points, cell with vacuum) on 16 vCPUs (Intel Xeon), summing to 1.8 h.", "Together these used 64 vCPU-hours.", "These runs were for 3 cuts of its faces together."]}}